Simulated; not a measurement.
{"formula": "LiAcPd2Ge2", "space_group": "P-3m1", "property": "relaxed structure and formation energy", "method": {"name": "r²SCAN", "program": "dft", "known_error": "On alloys and other crystals with few anions or none in our tests, it missed measured formation enthalpies by 0.05 eV per atom and volumes by 1.5% on average."}, "notes": ["A learned potential took the relaxation's first steps, and DFT finished it. No distortion of lower symmetry was looked for, except any that an order of spins or orbitals brings, so the crystal may be unstable against one.", "The values with spin–orbit coupling rest on a further run, with no atom moved. All the others leave it out.", "The hull is built from a list of measured and predicted phases of these elements, in the same method. Most of those were relaxed by a learned potential and then loosely by DFT, which in a few left the potential's cell as it was.", "In our tests the cohesive energies of 22 transition metals missed by 0.4 eV per atom on average, and a compound carries its elements' errors in proportion.", "The states at the Fermi level are averaged over about 0.1 eV.", "Our list of phases has no other structure of this formula, so none was compared.", "Actinium has no stable isotope, so this crystal is radioactive."], "values": {"formation_energy_eV_per_atom": -0.793, "energy_above_hull_meV_per_atom": 0, "cohesive_energy_eV_per_atom": 4.3, "band_gap_eV": 0.0, "states_at_fermi_level_per_eV_per_atom": 0.4, "unenhanced_sommerfeld_coefficient_mJ_per_K2_per_mol_of_atoms": 0.93, "density_g_per_cm3": 8.34, "volume_Å3_per_atom": 19.64, "magnetic_order": "none", "formation_energy_with_spin_orbit_eV_per_atom": -0.791, "band_gap_with_spin_orbit_eV": 0.0, "states_at_fermi_level_with_spin_orbit_per_eV_per_atom": 0.39, "dimensions_of_bonding": 3, "is_polar": false, "nearest_neighbours_Å": {"Pd–Ge": 2.5, "Li–Pd": 2.69, "Ac–Ge": 3.27}, "neighbours": {"Li": "6 Pd at 2.69 Å, 6 Ge at 2.93 Å and 2 Ac at 3.61 Å", "Ac": "6 Ge at 3.27 Å, 2 Li at 3.61 Å and 6 Pd at 3.64 Å", "Pd": "4 Ge (1 at 2.50 and 3 at 2.56 Å), 3 Li at 2.69 Å, 3 Pd at 3.18 Å and 3 Ac at 3.64 Å", "Ge": "4 Pd (1 at 2.50 and 3 at 2.56 Å), 3 Li at 2.93 Å and 3 Ac at 3.27 Å"}, "shortest_distances_of_other_pairs_Å": {"Ge–Ge": 3.94}, "lowest_mixture_of_other_formulas": [{"formula": "Ac3Pd4Ge4", "space_group": "Immm", "share_of_atoms": 0.611, "formation_energy_eV_per_atom": -0.93, "structure_is_by_analogy": true}, {"formula": "Li3Pd2Ge2", "space_group": "R-3m", "share_of_atoms": 0.389, "formation_energy_eV_per_atom": -0.568, "structure_is_from": "Alexandria"}], "energy_above_that_mixture_meV_per_atom": -4}, "structure": {"cell": {"a": 4.339, "c": 7.228}, "sites": [["Li", "1a", 0, 0, 0], ["Ac", "1b", 0, 0, 0.5], ["Pd", "2d", "1/3", "2/3", 0.1351], ["Ge", "2d", "1/3", "2/3", 0.7898]], "relaxed_in": "r²SCAN", "before_relaxation": {"source": "a calculated one from the Alexandria database", "space_group": "P-3m1", "cell": {"a": 4.369, "c": 7.206}, "sites": [["Li", "1a", 0, 0, 0], ["Ac", "1b", 0, 0, 0.5], ["Pd", "2d", "1/3", "2/3", 0.1372], ["Ge", "2d", "1/3", "2/3", 0.7863]]}}, "notes_on_the_results": {"notes": ["The formation energy is relative to bcc Li, fcc Ac, fcc Pd (ferromagnetic in r²SCAN, unlike the real metal; the moments lower that metal by about 10 meV per Pd atom) and diamond Ge.", "No lower state came from starting with parallel or opposed spins."]}, "run_times": {"relaxation_and_ground_state": ["The learned potential PET-MAD, first guess at the structure, which DFT may not use (6 atoms): 20 s on 4 vCPUs (AMD EPYC).", "r²SCAN single point, 11 runs: from 17 s (6 atoms, 320 k-points, light settings) to 89 s (6 atoms, 320 k-points, spin-polarised, light settings) on 4 vCPUs (Intel Xeon), summing to 8.3 min.", "r²SCAN single point, 2 runs (12 atoms, 256 k-points, spin-polarised, light settings): 19 to 36 s each on 16 vCPUs.", "r²SCAN relaxation (6 atoms, 450 k-points, 8 steps): 2.3 min on 4 vCPUs (Intel Xeon).", "r²SCAN single point with band energies (6 atoms, 450 k-points, bands at 237 k-points): 61 s on 4 vCPUs (Intel Xeon).", "r²SCAN single point with density of states (6 atoms, 196 k-points, 1,568-point k-mesh for the density of states): 32 s on 4 vCPUs (Intel Xeon).", "r²SCAN+SOC single point with density of states (6 atoms, 196 k-points, 1,568-point k-mesh for the density of states): 31 s on 16 vCPUs (AMD EPYC).", "Together these used 73 vCPU-minutes."]}}